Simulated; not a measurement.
{"formula": "Ce3Tl", "space_group": "Pm-3m", "property": "shifts of the vibrations at Γ with pressure", "method": {"name": "harmonic modes at Γ, from force constants by displacements in r²SCAN, in cells with 2% less and more volume, with the shape and atoms relaxed, in the same magnetic order", "program": "The DFT code, with our own scripts for the modes and their slopes", "known_error": "In our only test on a metal, Sb, the slope was nearly twice the measured one, while in 14 insulators without moments, half of 62 measured slopes, all under 10 cm⁻¹ per GPa, were met within 0.4."}, "notes": ["A Grüneisen parameter is −d ln ν/d ln V, and a slope is that times the frequency over the bulk modulus, both at zero pressure and 0 K.", "In our tests, two codes' Grüneisen parameters differed by up to 0.15 for lines above 170 cm⁻¹, and mostly by up to 0.4 for those from 90 to 150, and none under 90 was compared. For a line near 90 cm⁻¹ that pressure softens fast, they were −5.9 and −4.4.", "In our tests on 20 non-magnetic metals in r²SCAN, 1.5 times the k-points along each axis changed the highest line's Grüneisen parameter by 3% or less in 18, and by 10 and 14% in the other two.", "The k-points can move a metal's low modes far: in our tests a denser mesh raised one by half in one metal, and made a large imaginary one real in another.", "The vibrations are calculated without spin–orbit coupling, which can shift them with such heavy atoms.", "The remaining notes are on the crystal's structure and ground state.", "r²SCAN leaves the 4f electron of trivalent Ce at the Fermi level, which can make an insulator a metal. A partly filled 4f shell has several states in r²SCAN, and a calculation can end in one that is up to 0.1 eV per atom above the lowest.", "r²SCAN can give a metal moments that are too large, or that the real one lacks, and can choose the wrong order."], "caution": "Some of these results are doubtful; see the notes after them.", "values": {"highest_mode_slope_cm-1_per_GPa": 2.1, "highest_mode_gruneisen_parameter": 0.8, "least_gruneisen_parameter_of_modes_from_50_cm-1": 0.2, "modes": [{"frequency_cm-1": 69, "symmetry": "T1u", "allowed_in": "infrared", "gruneisen_parameter": 0.4, "slope_cm-1_per_GPa": 0.6, "kinetic_energy_and_motion": "Ce 51%, Tl 49%"}, {"frequency_cm-1": 76, "symmetry": "T2u", "allowed_in": "neither Raman nor infrared", "gruneisen_parameter": 0.2, "slope_cm-1_per_GPa": 0.4, "kinetic_energy_and_motion": "Ce 100%"}, {"frequency_cm-1": 108, "symmetry": "T1u", "allowed_in": "infrared", "gruneisen_parameter": 0.8, "slope_cm-1_per_GPa": 2.1, "kinetic_energy_and_motion": "Ce 82%, Tl 18%"}], "bulk_modulus_GPa": 40}, "structure": {"cell": {"a": 4.906}, "sites": [["Ce", "3c", 0, 0.5, 0.5], ["Tl", "1a", 0, 0, 0]], "relaxed_in": "r²SCAN", "starting_structure": "a measured one from the Crystallography Open Database"}, "ground_state": {"method": "r²SCAN", "program": "dft", "energy_above_hull_meV_per_atom": 0, "magnetic_order": "ferromagnetic", "kind_of_order_is_decided_in_this_method": false}, "notes_on_the_results": {"notes": ["If it's really a metal, free electrons largely hide the infrared lines.", "In at least one of the cells the forces are far from proportional to the displacements, so these figures are rough.", "Its harmonic spectrum, by frozen waves, isn't settled, since shifts of the atoms by about 0.003 Å changed the energy or the moments by more than harmonic forces allow. So its stability isn't known, and the same may have spoilt the numbers here.", "The remaining notes are on the crystal's structure and ground state.", "Its volume ends 6% smaller than in the measured structure from which it began, which is beyond the usual error.", "The magnetic order is undecided, since the states that were compared may fill their orbitals differently."]}, "run_times": {"this_property": ["r²SCAN relaxation in a fixed cell, 3 runs (4 atoms, 2,048 k-points, spin-polarised, 1 step): 24 to 30 s each on 16 vCPUs (AMD EPYC), summing to 80 s.", "r²SCAN finite-difference Γ-point phonons with their ground state, 3 runs (4 atoms, 2,048 k-points, spin-polarised): 11 to 13 min each on 16 vCPUs (Intel Xeon), summing to 36 min.", "Together these used 10 vCPU-hours."]}}